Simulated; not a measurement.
{"formula": "Sn5PSe4", "space_group": "I4/mmm", "property": "optical response and colour of a metal", "method": {"name": "r²SCAN+rVV10", "program": "dft", "known_error": "In our tests on 21 metals, its reflectance near 633 nm missed the measured one by 4 percentage points in the median, but by 19 to 28 in copper, TiN and AuAl₂, and in an earlier test by 38 in VN."}, "notes": ["The spectrum is that of independent particles, without local fields or spin–orbit coupling. The free electrons' damping isn't calculated, but taken as 0.1 eV. The transitions between bands are smeared by 0.1 eV, and their lifetimes, which would smooth peaks and dips, are left out.", "A reflectance is a flat surface's at normal incidence, and the colour is that of its mirror reflection in daylight. They and ε are means over polarisations. The film is free-standing and has that mean ε, and the sunlight is AM1.5G. The sphere is far smaller than the wavelength, and a value for a range is a mean over photon energy.", "The lowest plasmon is taken as the first energy at which ε₁ rises through zero with an ε₂ under 2, or under 5 if that zero is sharp. The strongest peak of energy loss can lie far higher. Over 8 eV ε₁ often grazes zero, so the plasmon can be many eV wide, and another zero could have counted. Its energy hasn't been tested against measurement."], "values": {"unscreened_plasma_energy_of_free_electrons_eV": 3.51, "least_unscreened_plasma_energy_over_polarisations_eV": 2.36, "polarisation_of_plasmon_and_onset": "across c", "lowest_plasmon_eV": 15.79, "interband_onset_eV": null, "reflectance_percent": {"450 nm": 68, "550 nm": 66, "633 nm": 61, "650 nm": 60}, "permittivity_at_633_nm": {"ε1": 15, "ε2": 41}, "interband_ε2": {"0.5 eV": 22, "0.75 eV": 22, "1 eV": 16, "1.25 eV": 19, "1.5 eV": 25, "2 eV": 42, "3 eV": 18, "5 eV": 4.4}, "colour_CIELAB": {"L*": 85, "a*": -2, "b*": -2, "C*": 3}, "sunlight_absorbed_by_an_opaque_piece_percent": 41, "daylight_through_a_10_nm_film_percent": 9, "width_of_hyperbolic_range_eV": 0.0, "absorption_of_a_small_sphere_in_water_um2_per_um3": {"400 to 700 nm": 8.6, "700 to 1350 nm": 2.9}, "mean_interband_ε2_from_800_to_2500_nm": 20}, "structure": {"cell": {"a": 4.153, "c": 29.733}, "sites": [["Sn", "2a", 0, 0, 0], ["Sn", "4e", 0, 0, 0.2012], ["Sn", "4e", 0, 0, 0.4076], ["P", "2b", 0, 0, 0.5], ["Se", "4e", 0, 0, 0.0985], ["Se", "4e", 0, 0, 0.2994]], "relaxed_in": "r²SCAN+rVV10", "starting_structure": "a calculated one from the Alexandria database"}, "ground_state": {"method": "r²SCAN+rVV10", "program": "dft", "energy_above_hull_meV_per_atom": 68, "magnetic_order": "none"}, "notes_on_the_results": {"notes": ["The free electrons' plasma energy is 3.51 eV (4.0 across c and 2.4 along c). The plasmon is given for light polarised across c, where the crystal conducts best. That polarisation's ε₁ first rises through zero at 0.80 eV, but with an ε₂ of 23 that is too damped to count as a plasmon. The lowest zero that is sharp, or has little loss, is the plasmon at 15.79 eV.", "Up to 8 eV, the mean ε₂ of the transitions between bands has a local peak of 43 at 2.1 eV. For light polarised across c, the ε₂ of the transitions between bands is already over 1 at 0.3 eV, the lowest energy that is looked at, so no onset is given. A clear window, in which it stays under 1 just above the plasmon, is looked for only where the plasmon lies under 5 eV.", "At 633 nm, depending on the polarisation, it reflects 63% across c and 57% along c, a contrast of 6 points.", "The absorption of a small sphere of it in water has no strong, clear peak between 0.5 and 5 eV, but rises to 112 μm² per μm³ by 5 eV. The sphere's plasmon needs ε₁ near −3.5 and a small ε₂.", "From 2.13 eV to 2.40 eV, ε₁ is negative for one polarisation and positive for another, and that is the widest of several such stretches. But to count as hyperbolic it has to be larger in size than ε₂ in both, and no such range is 0.05 eV wide. Within that stretch it comes nearest at 2.27 eV, where ε is −8.2 + 39i across c and 8.9 + 43i along c."]}, "run_times": {"this_property": ["r²SCAN+rVV10 single point with independent-particle optics (10 atoms, 256 k-points, 128-point k-mesh for the optics, 141 bands, k·p interpolation between the k-points): 94 s on 4 vCPUs (AMD EPYC)."]}}